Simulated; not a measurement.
{"formula": "C10H9Cl2HgN3", "space_group": "P-1", "property": "electric field gradients and quadrupole couplings", "method": {"name": "r²SCAN+rVV10", "program": "dft", "known_error": "These runs use's own PAW data, which differ from the ground state's."}, "notes": ["The gradients are for atoms at rest. Vzz is the tensor's principal value of largest size. A coupling is the size of eQVzz/h, for the isotope's tabulated quadrupole moment Q (Stone, IAEA, INDC(NDS)-0833, 2021). A site's number counts its element's sites in the structure's order.", "Spin–orbit coupling is left out, which can move the gradients at and beside Hg. In our tests it moved some heavy elements' by next to nothing, and Bi's in Bi₂Se₃ by over half.", "We haven't compared a gradient at Hg with measurement, so the known error doesn't cover it.", "Our tests had no ²H, and no ¹⁴N in a molecule. Where water or a CH₃, NH₃ or NH₄ group turns, a measured coupling is an average, and can be far smaller.", "The remaining notes are on the crystal's structure and ground state.", "In a crystal of molecules, the gap in r²SCAN+rVV10 was typically 35 to 45% narrower than by G₀W₀ in our tests."], "caution": "Some of these results are doubtful; see the notes after them.", "structure": {"cell": {"a": 8.195, "b": 8.3, "c": 9.362, "alpha": 110.51, "beta": 106.98, "gamma": 94.04}, "sites": [["Hg", "2i", 0.2192, 0.1972, 0.0798], ["C", "2i", 0.1256, 0.8106, 0.3761], ["C", "2i", 0.1228, 0.6767, 0.4334], ["C", "2i", 0.1588, 0.7806, 0.2341], ["C", "2i", 0.1522, 0.5179, 0.3427], ["C", "2i", 0.1887, 0.6151, 0.1489], ["C", "2i", 0.2788, 0.4695, 0.9016], ["C", "2i", 0.3288, 0.5191, 0.789], ["C", "2i", 0.3378, 0.1933, 0.7908], ["C", "2i", 0.3828, 0.3996, 0.6764], ["C", "2i", 0.3866, 0.2316, 0.6758], ["N", "2i", 0.1829, 0.4857, 0.2025], ["N", "2i", 0.2242, 0.5954, 0.0094], ["N", "2i", 0.2842, 0.3086, 0.9018], ["H", "2i", 0.1044, 0.9388, 0.4427], ["H", "2i", 0.1013, 0.6966, 0.5466], ["H", "2i", 0.1668, 0.8839, 0.1896], ["H", "2i", 0.1515, 0.4087, 0.3806], ["H", "2i", 0.2134, 0.7034, 0.982], ["H", "2i", 0.3267, 0.6512, 0.7935], ["H", "2i", 0.341, 0.0654, 0.7967], ["H", "2i", 0.4241, 0.437, 0.5906], ["H", "2i", 0.4294, 0.1342, 0.5901], ["Cl", "2i", 0.091, 0.8869, 0.8542], ["Cl", "2i", 0.4458, 0.1653, 0.3008]], "relaxed_in": "r²SCAN+rVV10", "starting_structure": "a measured one from the Crystallography Open Database"}, "values": {"sites": {"Hg": {"Vzz_1e21_V_per_m2": 23.4, "asymmetry": 0.51, "Vzz_axis": "at 57° to its shortest bond (to N)", "isotope": "201Hg", "quadrupole_coupling_size_MHz": 219, "highest_NQR_line_MHz": 114}, "C1": {"Vzz_1e21_V_per_m2": 4.06, "asymmetry": 0.08}, "C2": {"Vzz_1e21_V_per_m2": 2.82, "asymmetry": 0.03}, "C3": {"Vzz_1e21_V_per_m2": 2.53, "asymmetry": 0.46}, "C4": {"Vzz_1e21_V_per_m2": 3.11, "asymmetry": 0.93}, "C5": {"Vzz_1e21_V_per_m2": -2.42, "asymmetry": 0.55}, "C6": {"Vzz_1e21_V_per_m2": -2.45, "asymmetry": 0.54}, "C7": {"Vzz_1e21_V_per_m2": 2.5, "asymmetry": 0.5}, "C8": {"Vzz_1e21_V_per_m2": 3.31, "asymmetry": 0.96}, "C9": {"Vzz_1e21_V_per_m2": 4.29, "asymmetry": 0.01}, "C10": {"Vzz_1e21_V_per_m2": 2.96, "asymmetry": 0.04}, "N1": {"Vzz_1e21_V_per_m2": -5.5, "asymmetry": 0.35, "isotope": "14N", "quadrupole_coupling_size_MHz": 2.72, "highest_NQR_line_MHz": 2.28}, "N2": {"Vzz_1e21_V_per_m2": -7.89, "asymmetry": 0.38, "isotope": "14N", "quadrupole_coupling_size_MHz": 3.9, "highest_NQR_line_MHz": 3.3}, "N3": {"Vzz_1e21_V_per_m2": -5.34, "asymmetry": 0.37, "isotope": "14N", "quadrupole_coupling_size_MHz": 2.64, "highest_NQR_line_MHz": 2.22}, "H1": {"Vzz_1e21_V_per_m2": 2.75, "asymmetry": 0.04, "isotope": "2H", "quadrupole_coupling_size_MHz": 0.19, "highest_NQR_line_MHz": 0.145}, "H2": {"Vzz_1e21_V_per_m2": 2.74, "asymmetry": 0.07, "isotope": "2H", "quadrupole_coupling_size_MHz": 0.19, "highest_NQR_line_MHz": 0.146}, "H3": {"Vzz_1e21_V_per_m2": 2.71, "asymmetry": 0.1, "isotope": "2H", "quadrupole_coupling_size_MHz": 0.188, "highest_NQR_line_MHz": 0.145}, "H4": {"Vzz_1e21_V_per_m2": 2.68, "asymmetry": 0.1, "isotope": "2H", "quadrupole_coupling_size_MHz": 0.185, "highest_NQR_line_MHz": 0.143}, "H5": {"Vzz_1e21_V_per_m2": 3.06, "asymmetry": 0.26, "isotope": "2H", "quadrupole_coupling_size_MHz": 0.211, "highest_NQR_line_MHz": 0.172}, "H6": {"Vzz_1e21_V_per_m2": 2.66, "asymmetry": 0.09, "isotope": "2H", "quadrupole_coupling_size_MHz": 0.184, "highest_NQR_line_MHz": 0.142}, "H7": {"Vzz_1e21_V_per_m2": 2.62, "asymmetry": 0.09, "isotope": "2H", "quadrupole_coupling_size_MHz": 0.181, "highest_NQR_line_MHz": 0.14}, "H8": {"Vzz_1e21_V_per_m2": 2.71, "asymmetry": 0.02, "isotope": "2H", "quadrupole_coupling_size_MHz": 0.187, "highest_NQR_line_MHz": 0.142}, "H9": {"Vzz_1e21_V_per_m2": 2.77, "asymmetry": 0.06, "isotope": "2H", "quadrupole_coupling_size_MHz": 0.191, "highest_NQR_line_MHz": 0.146}, "Cl1": {"Vzz_1e21_V_per_m2": 8.88, "asymmetry": 0.51, "isotope": "35Cl", "quadrupole_coupling_size_MHz": 17.5, "highest_NQR_line_MHz": 9.14}, "Cl2": {"Vzz_1e21_V_per_m2": 16.9, "asymmetry": 0.05, "isotope": "35Cl", "quadrupole_coupling_size_MHz": 33.5, "highest_NQR_line_MHz": 16.7}}}, "ground_state": {"method": "r²SCAN+rVV10", "program": "dft", "energy_above_hull_meV_per_atom": 244, "magnetic_order": "none"}, "notes_on_the_results": {"notes": ["Where the asymmetry is near 1, Vzz's sign and axis say little.", "The remaining notes are on the crystal's structure and ground state.", "The crystal's relaxation moved far from the starting structure.", "Its volume ends 7% smaller than in the measured structure from which it began. The calculation leaves out thermal and zero-point expansion."]}, "run_times": {"this_property": ["r²SCAN+rVV10 single point with electric field gradients (50 atoms, 96 k-points): 3.1 min on 4 vCPUs (Intel Xeon)."]}}